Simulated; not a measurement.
{"series": "Core levels of the products of the adsorption of fluorinating gases on fluorinated wurtzite ZnO(10-10), with 11.9 F per nm²", "what_changes": "the gas", "about": "These values are gathered from the members' own records, and the series may have further members that aren't given here. A pair of members is compared in the methods that have both. The methods disagree on it if two put it in opposite orders, each by more than any stated margin, and it's otherwise too close to tell if one is within that margin. Signs are counted likewise. A percentage is null where the mean size is within the margin. Agreement between methods doesn't show that they're right.", "quantities": [{"quantity": "F 1s binding energy from the clean face's vacuum level, in eV", "methods_and_checks": ["Plane-wave PAW DFT in VASP 6.6.1, as the difference of total energies with and without a core hole, corrected on a surface for the hole's periodic images. Each functional takes the same structure, which r²SCAN+rVV10 in our DFT code relaxed, mostly from a learned potential's proposal. Each element's binding energies are tied to one measured line, so the functionals' agreement on their size shows little, and it's their changes between members that test them. The runs have a frozen core, and on our test molecules r²SCAN's 2p shifts of Al, Si, P and S were on average 6 to 7% larger than all-electron PySCF's, by up to 0.6 eV, and some metals' were off by as large a share or more. A small shift whose initial- and final-state parts nearly cancel can be off by a larger one. A member with unlike atoms of an element gives the sort that its note names. Unless the quantity names an element, that atom can be of another element from one member to the next, as the one that binds comes first. Outside metals each face has its own zero, its vacuum level, so a change of binding energy between faces includes that of their potentials, and spectra wouldn't show it as it stands. Members can differ in their site and coverage, and their own records have the known errors."], "members": [{"member": "HF", "note": "1s of F, bonded to 3 Zn of the surface; its sort is unchecked against measurements", "r²SCAN": 691.53, "HSE06": 691.55, "PBEsol": 691.33}, {"member": "F2", "note": "1s of F, bonded to 2 Zn of the surface; its sort is unchecked against measurements", "r²SCAN": 691.44, "HSE06": 691.48, "PBEsol": 691.21}, {"member": "NF3", "note": "1s of F, bonded to 2 Zn of the surface; its sort is unchecked against measurements", "r²SCAN": 691.41, "HSE06": 691.49, "PBEsol": 691.18}, {"member": "ClF3", "note": "1s of F, bonded to 2 Zn of the surface; its sort is unchecked against measurements", "r²SCAN": 691.28, "HSE06": 691.29, "PBEsol": 691.17}, {"member": "XeF2", "note": "1s of F, bonded to 2 Zn of the surface; its sort is unchecked against measurements", "r²SCAN": 690.76, "HSE06": 690.78, "PBEsol": 690.54}], "agreement": {"margin": 0.1, "all methods": {"on_each_member's_sign": {"agree": 5, "disagree": 0}, "on_each_pair's_order": {"agree": 5, "disagree": 0, "too_close_to_tell": 5}}, "HSE06 against r²SCAN": {"on_each_member's_sign": {"agree": 5, "disagree": 0}, "on_each_pair's_order": {"agree": 7, "disagree": 0, "too_close_to_tell": 3}, "mean_difference": 0.034, "mean_absolute_difference_as_percent_of_the_mean_size": 0.0, "mean_absolute_difference_in_changes_between_members_as_percent_of_their_mean_size": 9.4}, "PBEsol against r²SCAN": {"on_each_member's_sign": {"agree": 5, "disagree": 0}, "on_each_pair's_order": {"agree": 6, "disagree": 0, "too_close_to_tell": 4}, "mean_difference": -0.198, "mean_absolute_difference_as_percent_of_the_mean_size": 0.0, "mean_absolute_difference_in_changes_between_members_as_percent_of_their_mean_size": 15.9}}}, {"quantity": "shift of the named atom's line from the free molecule's, in eV", "methods_and_checks": ["Plane-wave PAW DFT in VASP 6.6.1, as the difference of total energies with and without a core hole, corrected on a surface for the hole's periodic images. Each functional takes the same structure, which r²SCAN+rVV10 in our DFT code relaxed, mostly from a learned potential's proposal. Each element's binding energies are tied to one measured line, so the functionals' agreement on their size shows little, and it's their changes between members that test them. The runs have a frozen core, and on our test molecules r²SCAN's 2p shifts of Al, Si, P and S were on average 6 to 7% larger than all-electron PySCF's, by up to 0.6 eV, and some metals' were off by as large a share or more. A small shift whose initial- and final-state parts nearly cancel can be off by a larger one. A member with unlike atoms of an element gives the sort that its note names. Unless the quantity names an element, that atom can be of another element from one member to the next, as the one that binds comes first. Outside metals each face has its own zero, its vacuum level, so a change of binding energy between faces includes that of their potentials, and spectra wouldn't show it as it stands. Members can differ in their site and coverage, and their own records have the known errors."], "members": [{"member": "HF", "note": "1s of F, bonded to 3 Zn of the surface; counted from free HF's F bonded to H; its sort is unchecked against measurements", "r²SCAN": -2.78, "HSE06": -2.76, "PBEsol": -2.98}, {"member": "F2", "note": "1s of F, bonded to 2 Zn of the surface; counted from free F2's F bonded to F; its sort is unchecked against measurements", "r²SCAN": -5.3, "HSE06": -5.25, "PBEsol": -5.63}, {"member": "NF3", "note": "1s of F, bonded to 2 Zn of the surface; counted from free NF3's F bonded to N; its sort is unchecked against measurements", "r²SCAN": -3.39, "HSE06": -3.36, "PBEsol": -3.59}, {"member": "XeF2", "note": "3d5/2 of Xe in FXe, bonded to F, and to O of the surface; counted from free XeF2's Xe bonded to 2 F; its own record has a doubt; its sort is unchecked against measurements. Its energy was slow to settle, probably as electrons drifted into a level that the hole pulls down, so every functional's value may include some or all of that transfer. Its values, but for PBEsol's, are from a second start, which stops sooner, with less transfer of electrons, and where a transfer is real the first may be the better.", "HSE06": -1.26, "PBEsol": -1.71}]}, {"quantity": "shift from the substrate's own line, of a surface atom that the species has changed, in eV", "methods_and_checks": ["Plane-wave PAW DFT in VASP 6.6.1, as the difference of total energies with and without a core hole, corrected on a surface for the hole's periodic images. Each functional takes the same structure, which r²SCAN+rVV10 in our DFT code relaxed, mostly from a learned potential's proposal. Each element's binding energies are tied to one measured line, so the functionals' agreement on their size shows little, and it's their changes between members that test them. The runs have a frozen core, and on our test molecules r²SCAN's 2p shifts of Al, Si, P and S were on average 6 to 7% larger than all-electron PySCF's, by up to 0.6 eV, and some metals' were off by as large a share or more. A small shift whose initial- and final-state parts nearly cancel can be off by a larger one. A member with unlike atoms of an element gives the sort that its note names. Unless the quantity names an element, that atom can be of another element from one member to the next, as the one that binds comes first. Outside metals each face has its own zero, its vacuum level, so a change of binding energy between faces includes that of their potentials, and spectra wouldn't show it as it stands. Members can differ in their site and coverage, and their own records have the known errors."], "members": [{"member": "HF", "note": "2p3/2 of surface Zn bonded to 2 O and 2 F, and to F of the species; its sort is unchecked against measurements", "r²SCAN": 0.84, "HSE06": 0.88, "PBEsol": 0.72}, {"member": "F2", "note": "2p3/2 of surface Zn bonded to O and 2 F, and to 2 F of the species; its sort is unchecked against measurements", "r²SCAN": 1.09, "HSE06": 1.15, "PBEsol": 0.92}, {"member": "NF3", "note": "2p3/2 of surface Zn bonded to O and 2 F, and to 2 F of the species; its sort is unchecked against measurements", "r²SCAN": 0.86, "HSE06": 0.93, "PBEsol": 0.71}, {"member": "ClF3", "note": "2p3/2 of surface Zn bonded to 2 F and O, and to F of the species; its sort is unchecked against measurements", "r²SCAN": 0.69, "HSE06": 0.7, "PBEsol": 0.65}, {"member": "XeF2", "note": "2p3/2 of surface Zn bonded to 2 F and 2 O, and to F of the species; the mean of 1 at 0.68 and 1 at 0.70 in r²SCAN; its sort is unchecked against measurements", "r²SCAN": 0.69, "HSE06": 0.72, "PBEsol": 0.57}], "agreement": {"margin": 0.1, "all methods": {"on_each_member's_sign": {"agree": 5, "disagree": 0}, "on_each_pair's_order": {"agree": 6, "disagree": 0, "too_close_to_tell": 4}}, "HSE06 against r²SCAN": {"on_each_member's_sign": {"agree": 5, "disagree": 0}, "on_each_pair's_order": {"agree": 8, "disagree": 0, "too_close_to_tell": 2}, "mean_difference": 0.042, "mean_absolute_difference_as_percent_of_the_mean_size": 5.0, "mean_absolute_difference_in_changes_between_members_as_percent_of_their_mean_size": 15.5}, "PBEsol against r²SCAN": {"on_each_member's_sign": {"agree": 5, "disagree": 0}, "on_each_pair's_order": {"agree": 6, "disagree": 0, "too_close_to_tell": 4}, "mean_difference": -0.12, "mean_absolute_difference_as_percent_of_the_mean_size": 14.4, "mean_absolute_difference_in_changes_between_members_as_percent_of_their_mean_size": 29.9}}}]}